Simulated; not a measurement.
{"material": "amorphous Si₅₂B₄₈ oxynitride with 21% N", "family": "silicate glasses and oxynitrides", "design": {"base": "B", "second": "Si", "second_percent": 52, "third": null, "third_percent": 0, "fourth": null, "fourth_percent": 0, "nitrogen": 21}, "nominal_atomic_percent": {"B": 18.51, "N": 12.9, "O": 48.53, "Si": 20.06}, "method": "One cell of this glass, which learned potentials quenched from the melt and DFT then relaxed. One cell's values scatter about the glass's. Springs kept the hot anions from pairing. So fast a quench leaves more disorder than a real glass has, and the composition may really crystallise or unmix. VASP then calculated the cells in r²SCAN+rVV10 at one k-point, without spin. A learned potential proposes how the ions follow a strain or a field, and directions in which it slides are pinned. That can leave one cell's modulus a fifth too high. The moduli are Voigt's averages, an upper bound. Neighbours are counted within 1.32 times the cation's usual distance to its three nearest anions, and their means are over the cations. The mean bond length averages each kind of bond's median. The formation energy is from the elements' crystals and molecules, with no correction. The electrons' responses are plain r²SCAN's. The spectrum is of independent electrons on a finer mesh, with the empty bands raised by HSE06's shift. Tauc's line is fitted where α is 30,000 to 200,000 per cm, and no gap is given where it ends well below the cells' lowest transitions. The index is at 633 nm, from ε∞ in a finite field, with that spectrum's dispersion.", "check_against_measurements": {"summary": "Against measurements on dense films and bulk glasses of oxides and oxynitrides, this method's mean error, and its root-mean-square error in a change, were: density 1% low and 5% (45 cases); Young's modulus 18% low and 21% (29 cases); index 1% high and 3% (34 cases); dielectric constant κ 3% low and 37% (76 cases); Tauc gap 13% low and 23% (31 cases, and 1 with no value). Over amorphous materials of all sorts, they were 1% high and 2% for 50 bond lengths, and 1% high and 13% for 53 coordination numbers. No formation energy or thermal conductivity was compared.", "properties": {"density": {"bar": "met", "least_change_taken_as_resolved": "12%"}, "Young's modulus": {"bar": "missed, with an error in a change of 21% (23% among films), against a bar of 11% and 64% for predicting no change", "least_change_taken_as_resolved": "26%"}, "refractive index": {"bar": "missed, with an error in a change of 4.1% among films, against a bar of 3.5% and 19% for predicting no change", "least_change_taken_as_resolved": "7%"}, "dielectric constant κ": {"bar": "missed, with an error in a change of 37% (45% among films), against a bar of 15% and 90% for predicting no change", "least_change_taken_as_resolved": "57%"}, "Tauc gap": {"bar": "missed, with an error in a change of 23%, against a bar of 9% and 39% for predicting no change", "least_change_taken_as_resolved": "26%"}, "mean bond length": {"bar": "missed, with an error in a change of 2.7% among films, against a bar of 2% and 22% for predicting no change", "least_change_taken_as_resolved": "4%"}, "mean coordination number": {"bar": "missed, with an error in a change of 13% (15% among films), against a bar of 10% and 69% for predicting no change", "least_change_taken_as_resolved": "17%"}}}, "caution": "Some of these results are doubtful; see the notes after them.", "atoms_in_the_cell": {"B": 19, "N": 13, "O": 49, "Si": 20}, "density_g_per_cm3": 2.086, "youngs_modulus_gpa": 57.611, "mean_coordination": 3.436, "mean_bond_length_angstrom": 1.545, "formation_energy_ev_per_atom": -2.322, "bulk_modulus_gpa": 39.79, "shear_modulus_gpa": 22.885, "failures": [], "structure_from_the_learned_potential": {"cubic_cell_side_angstrom": 11.141, "positions_angstrom": {"B": [[5.335, 4.169, 10.24], [9.382, 9.049, 4.671], [8.442, 4.527, 4.752], [2.072, 0.907, 1.16], [6.583, 6.127, 9.339], [3.458, 9.727, 8.739], [5.217, 2.489, 3.744], [9.969, 5.984, 0.427], [8.373, 10.982, 5.451], [7.644, 1.649, 1.527], [4.034, 2.37, 6.037], [10.254, 3.738, 11.0], [1.042, 10.488, 6.898], [11.111, 7.395, 5.19], [4.737, 3.586, 1.556], [2.009, 9.907, 1.802], [5.125, 2.241, 8.54], [8.307, 8.9, 6.969], [7.122, 0.728, 3.538]], "N": [[1.714, 0.546, 6.812], [6.169, 7.55, 9.21], [10.034, 4.663, 0.991], [4.695, 3.443, 2.832], [9.22, 3.491, 9.994], [2.777, 10.932, 1.695], [7.555, 5.524, 8.428], [10.467, 7.229, 0.988], [5.93, 7.034, 6.522], [8.024, 0.538, 2.426], [4.238, 1.928, 7.41], [2.629, 2.746, 5.685], [8.615, 9.586, 5.761]], "O": [[1.721, 2.005, 1.946], [6.101, 1.57, 3.213], [0.366, 3.214, 10.876], [1.171, 8.926, 1.92], [5.01, 2.384, 5.11], [4.627, 9.383, 8.094], [9.502, 9.84, 0.949], [1.805, 7.249, 11.085], [2.578, 8.805, 9.201], [4.046, 4.893, 6.066], [3.7, 7.0, 4.589], [0.864, 1.121, 4.279], [9.522, 6.062, 10.259], [8.848, 2.44, 7.633], [0.838, 6.853, 8.677], [6.574, 10.152, 10.304], [2.045, 2.277, 8.924], [8.734, 4.849, 3.452], [3.178, 11.039, 8.927], [4.718, 3.688, 0.255], [8.544, 7.553, 7.057], [0.452, 9.421, 6.948], [7.887, 5.423, 5.601], [5.955, 5.38, 10.315], [7.244, 0.203, 4.785], [9.937, 7.824, 4.667], [8.674, 3.237, 5.155], [10.585, 3.002, 3.037], [10.768, 1.357, 9.222], [1.596, 0.879, 11.013], [10.221, 4.979, 8.003], [5.193, 3.523, 9.051], [0.01, 8.916, 10.137], [1.163, 7.715, 4.588], [3.694, 7.112, 7.375], [10.717, 0.577, 2.087], [1.858, 5.134, 4.604], [8.519, 8.363, 10.32], [6.784, 1.436, 0.473], [11.056, 6.499, 6.189], [9.58, 9.868, 3.597], [11.083, 2.616, 6.181], [8.221, 2.878, 1.708], [7.716, 9.537, 8.04], [1.892, 6.512, 2.427], [8.322, 0.843, 9.652], [1.622, 4.815, 7.214], [9.341, 0.745, 5.761], [5.763, 1.235, 9.18]], "Si": [[9.898, 8.6, 0.005], [0.395, 5.816, 7.542], [4.376, 6.476, 5.997], [1.029, 7.376, 1.359], [1.295, 7.986, 9.714], [6.83, 0.613, 10.219], [0.413, 1.727, 2.847], [7.488, 6.348, 6.853], [9.383, 3.848, 2.34], [0.911, 1.935, 10.025], [9.439, 10.747, 2.272], [2.487, 4.411, 5.907], [9.491, 2.301, 6.165], [1.251, 1.776, 5.689], [2.822, 1.171, 8.02], [7.252, 8.905, 9.49], [5.094, 7.83, 7.881], [9.051, 4.986, 9.121], [9.285, 2.01, 9.125], [2.196, 6.606, 4.026]]}}, "structure_relaxed_by_dft": {"cubic_cell_side_angstrom": 11.133, "positions_angstrom": {"B": [[5.338, 4.163, 10.241], [9.383, 9.049, 4.663], [8.444, 4.535, 4.75], [2.079, 0.915, 1.168], [6.583, 6.124, 9.339], [3.458, 9.719, 8.744], [5.218, 2.516, 3.736], [9.958, 5.982, 0.424], [8.357, 10.974, 5.442], [7.64, 1.653, 1.53], [4.04, 2.359, 6.031], [10.238, 3.737, 10.993], [1.034, 10.467, 6.885], [11.11, 7.388, 5.199], [4.734, 3.594, 1.567], [2.022, 9.892, 1.809], [5.121, 2.233, 8.535], [8.305, 8.903, 6.963], [7.117, 0.741, 3.53]], "N": [[1.708, 0.536, 6.809], [6.152, 7.542, 9.205], [10.021, 4.668, 0.99], [4.678, 3.48, 2.851], [9.208, 3.479, 9.987], [2.766, 10.933, 1.709], [7.548, 5.524, 8.421], [10.445, 7.232, 0.986], [5.925, 7.024, 6.523], [8.016, 0.537, 2.42], [4.235, 1.925, 7.404], [2.628, 2.73, 5.682], [8.612, 9.581, 5.754]], "O": [[1.732, 2.02, 1.95], [6.122, 1.618, 3.188], [0.359, 3.21, 10.874], [1.187, 8.908, 1.92], [5.019, 2.38, 5.104], [4.623, 9.379, 8.085], [9.504, 9.85, 0.931], [1.794, 7.228, 11.078], [2.584, 8.791, 9.208], [4.045, 4.88, 6.075], [3.705, 6.969, 4.57], [0.858, 1.11, 4.271], [9.515, 6.052, 10.246], [8.838, 2.43, 7.621], [0.843, 6.846, 8.661], [6.564, 10.142, 10.307], [2.049, 2.281, 8.922], [8.73, 4.862, 3.448], [3.171, 11.032, 8.932], [4.719, 3.681, 0.264], [8.542, 7.556, 7.061], [0.441, 9.401, 6.925], [7.891, 5.423, 5.604], [5.968, 5.37, 10.319], [7.227, 0.203, 4.773], [9.948, 7.826, 4.653], [8.676, 3.244, 5.145], [10.596, 3.022, 3.048], [10.763, 1.35, 9.213], [1.592, 0.883, 11.014], [10.213, 4.959, 7.999], [5.196, 3.512, 9.054], [0.011, 8.908, 10.12], [1.184, 7.697, 4.615], [3.676, 7.12, 7.35], [10.705, 0.601, 2.074], [1.849, 5.112, 4.606], [8.509, 8.355, 10.303], [6.787, 1.45, 0.466], [11.039, 6.486, 6.19], [9.576, 9.868, 3.586], [11.076, 2.615, 6.172], [8.236, 2.878, 1.711], [7.695, 9.537, 8.03], [1.86, 6.487, 2.43], [8.312, 0.834, 9.638], [1.621, 4.799, 7.216], [9.329, 0.751, 5.73], [5.746, 1.221, 9.179]], "Si": [[9.885, 8.6, 11.126], [0.389, 5.799, 7.539], [4.377, 6.463, 5.99], [1.012, 7.361, 1.359], [1.296, 7.972, 9.703], [6.821, 0.61, 10.214], [0.42, 1.739, 2.844], [7.491, 6.349, 6.852], [9.387, 3.857, 2.343], [0.912, 1.935, 10.021], [9.435, 10.748, 2.263], [2.486, 4.391, 5.91], [9.484, 2.298, 6.152], [1.249, 1.764, 5.684], [2.817, 1.167, 8.015], [7.233, 8.899, 9.482], [5.084, 7.822, 7.875], [9.036, 4.972, 9.115], [9.277, 2.002, 9.115], [2.194, 6.581, 4.025]]}}, "notes_on_the_results": {"known_limit": "Over the 6 cells of amorphous Si₅₂B₄₈ oxynitride with 21% N, 17 of the 112 B atoms have only two neighbours. The learned potential's fast quench often leaves such atoms, so boron's coordination here, and the properties that depend on it, needn't be a real glass's."}, "run_times": ["melt and quench on the learned potential PET-MAD-S 1.6 (with VASP's single points, to correct its pressure), 6 runs (99 to 101 atoms): 6,004 to 6,254 s each on 4 vCPUs (AMD EPYC).", "r²SCAN+rVV10 relaxation in VASP, 6 runs (99 to 101 atoms): 400 to 600 s each on 16 vCPUs (AMD EPYC).", "r²SCAN response to a field in VASP, 4 runs (99 to 101 atoms): 588 to 1,836 s each on 16 vCPUs (AMD EPYC, Intel Xeon).", "r²SCAN response to a field in VASP (again, by damped steps, as the Born charges had missed their sum rule), 3 runs (101 atoms): 1,194 to 2,516 s each on 16 vCPUs (AMD EPYC).", "r²SCAN+rVV10 force constants in VASP, 4 runs (99 to 101 atoms): 458 to 644 s each on 16 vCPUs (AMD EPYC).", "r²SCAN+rVV10 elastic constants in VASP, 6 runs (99 to 101 atoms): 647 to 1,406 s each on 16 vCPUs (AMD EPYC, Intel Xeon).", "HSE06 levels in VASP, 4 runs (99 to 101 atoms): 114 to 175 s each on 16 vCPUs (AMD EPYC, Intel Xeon).", "r²SCAN optical spectrum in VASP, 4 runs (99 to 101 atoms): 310 to 719 s each on 16 vCPUs (AMD EPYC, Intel Xeon)."]}